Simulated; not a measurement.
{"formula": "Mg3Rh2In7", "space_group": "C2/c", "property": "relaxed structure and formation energy", "method": {"name": "r²SCAN", "program": "dft", "known_error": "On alloys and other crystals with few anions or none in our tests, it missed measured formation enthalpies by 0.05 eV per atom and volumes by 1.5% on average. Its competing phases and elements may have used any of our builds. Put on one zero, their energies agreed within 0.13 meV per atom in nine of ten, but about one magnetic run in fifty ended in another state."}, "notes": ["A learned potential took the relaxation's first steps, and DFT finished it. No distortion of lower symmetry was looked for, except any that an order of spins or orbitals brings, so the crystal may be unstable against one.", "The hull is built from a list of measured and predicted phases of these elements, in the same method. Most of those were relaxed by a learned potential and then loosely by DFT, which in a few left the potential's cell as it was.", "In our tests the cohesive energies of 22 transition metals missed by 0.4 eV per atom on average, and a compound carries its elements' errors in proportion.", "The states at the Fermi level are averaged over about 0.1 eV.", "A label such as Mg1 counts that element's sites, in the structure's order.", "The formation energy is relative to hcp Mg, fcc Rh and tetragonal In.", "Our list of phases has no other structure of this formula, so none was compared."], "values": {"formation_energy_eV_per_atom": -0.333, "energy_above_hull_meV_per_atom": 0, "cohesive_energy_eV_per_atom": 3.07, "band_gap_eV": 0.0, "states_at_fermi_level_per_eV_per_atom": 0.32, "unenhanced_sommerfeld_coefficient_mJ_per_K2_per_mol_of_atoms": 0.74, "density_g_per_cm3": 6.78, "volume_Å3_per_atom": 22.09, "magnetic_order": "none", "dimensions_of_bonding": 3, "is_polar": false, "nearest_neighbours_Å": {"Rh–In": 2.66, "Mg–Rh": 2.76}, "neighbours": {"Mg1": "2 Rh at 2.76 Å (161° apart), 6 In (2 at 3.10, 2 at 3.18 and 2 at 3.28 Å) and 2 Mg at 3.47 Å", "Mg2": "2 Rh at 2.78 and 2.90 Å, 9 In at 3.03 to 3.47 Å and 1 Mg at 3.47 Å", "Rh": "6 In at 2.66 to 2.82 Å and 3 Mg (1 at 2.76, 1 at 2.78 and 1 at 2.90 Å)", "In1": "2 Rh at 2.69 Å (160° apart), 6 In (2 at 3.03, 2 at 3.07 and 2 at 3.26 Å) and 2 Mg at 3.47 Å", "In2": "2 Rh at 2.73 and 2.80 Å, 6 In at 2.90 to 3.41 Å and 4 Mg at 3.18 to 3.45 Å", "In3": "2 Rh at 2.71 and 2.82 Å, 5 In at 2.84 to 3.18 Å and 3 Mg (1 at 3.08, 1 at 3.28 and 1 at 3.43 Å)", "In4": "1 Rh at 2.66 Å, 5 In at 2.81 to 3.41 Å and 4 Mg at 3.03 to 3.29 Å"}, "shortest_distances_of_other_pairs_Å": {"Rh–Rh": 3.22}, "lowest_mixture_of_other_formulas": [{"formula": "Mg2RhIn3", "space_group": "Pmma", "share_of_atoms": 0.562, "formation_energy_eV_per_atom": -0.337, "structure_is_by_analogy": true}, {"formula": "RhIn3", "space_group": "P4_2/mnm", "share_of_atoms": 0.292, "formation_energy_eV_per_atom": -0.392, "structure_is_from": "the Materials Project"}, {"formula": "Mg3In4", "space_group": "Cmmm", "share_of_atoms": 0.146, "formation_energy_eV_per_atom": -0.123, "structure_is_by_analogy": true}], "energy_above_that_mixture_meV_per_atom": -11}, "structure": {"cell": {"a": 9.98, "b": 10.229, "c": 10.391, "beta": 91.63}, "sites": [["Mg", "4e", 0, 0.1817, 0.25], ["Mg", "8f", 0.2094, 0.4486, 0.3014], ["Rh", "8f", 0.2489, 0.2737, 0.8466], ["In", "4e", 0, 0.7728, 0.25], ["In", "8f", 0.0675, 0.3758, 0.0214], ["In", "8f", 0.1191, 0.0722, 0.9795], ["In", "8f", 0.2283, 0.3397, 0.5994]], "relaxed_in": "r²SCAN", "before_relaxation": {"source": "a guess, made by putting other elements into another crystal's structure, and relaxing or resizing it with learned potentials", "space_group": "C2/c", "cell": {"a": 9.879, "b": 10.179, "c": 10.443, "beta": 91.3}, "sites": [["Mg", "4e", 0, 0.1763, 0.25], ["Mg", "8f", 0.2139, 0.4488, 0.3001], ["Rh", "8f", 0.2494, 0.2769, 0.8457], ["In", "4e", 0, 0.7679, 0.25], ["In", "8f", 0.0681, 0.3772, 0.0257], ["In", "8f", 0.117, 0.075, 0.976], ["In", "8f", 0.2294, 0.3407, 0.5982]]}}, "notes_on_the_results": {"notes": ["The relaxed crystal is itself among the listed phases, one built by analogy with a form of Mg₃Co₂Ga₇.", "No lower state came from starting with parallel or opposed spins."]}, "run_times": {"relaxation_and_ground_state": ["The learned potential PET-MAD, first guess at the structure, which DFT may not use (24 atoms): 15 s on 4 vCPUs (Intel Xeon).", "r²SCAN single point, 10 runs: from 10 s (24 atoms, 24 k-points, spin-polarised) to 31 s (48 atoms, 36 k-points, spin-polarised, light settings) on 16 vCPUs (AMD EPYC), summing to 3.6 min.", "r²SCAN relaxation, 2 runs (24 atoms): 27 s (72 k-points, 6 steps) and 63 s (192 k-points, 5 steps) on 16 vCPUs.", "r²SCAN single point with band energies (24 atoms, 96 k-points, bands at 149 k-points): 49 s on 16 vCPUs (AMD EPYC).", "Together these used 95 vCPU-minutes."]}}